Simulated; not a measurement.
{"formula": "Sr3Hf2O7", "space_group": "Ccce", "property": "surface energy and band edges", "of": {"face": "(1 1 0)", "termination": "O (out of SrO2), with SrO (out of SrO2) at 0.57 Å and HfO at 1.08 Å beneath it as cut"}, "method": {"name": "r²SCAN on a slab, with HSE06 for the band edges that are marked so", "program": "dft", "known_error": "In our tests on ten faces, ionisation energies were on average 0.4 eV off in HSE06 and 0.8 in r²SCAN, and up to 1.1 and 1.7 too low (MgO), and seven faces' affinities 0.3 and 0.4 eV off on average, and up to 0.9 and 1.2; the surface energy is untested."}, "notes": ["The band edges are the crystal's own, and leave out the face's states in the gap.", "The cut isn't flat, but goes round some atoms.", "The slab is bare and stoichiometric. A learned potential (PET-OMat) chose its cut and starting positions, from which r²SCAN relaxed it, with its middle held. A reconstruction may have been missed.", "The values leave out spin–orbit coupling.", "The remaining notes are on the crystal's structure and ground state.", "The gap in r²SCAN is typically 20 to 30% too narrow, by our tests."], "structure": {"origin_choice": 2, "cell": {"a": 5.729, "b": 21.286, "c": 5.728}, "sites": [["Sr", "4a", 0, 0.25, 0.25], ["Sr", "8f", 0, 0.0615, 0.25], ["Hf", "8f", 0, 0.6516, 0.25], ["O", "4b", 0, 0.25, 0.75], ["O", "8f", 0, 0.5537, 0.25], ["O", "16i", 0.1992, 0.1532, 0.0507]], "relaxed_in": "r²SCAN", "starting_structure": "a calculated one from the Materials Project", "slab": {"atoms": 72, "thickness_A": 16.6, "surface_cell": {"a": 5.73, "b": 11.02, "gamma": 90.0}}}, "values": {"surface_energy_J_per_m2": 1.36, "ionisation_energy_eV": 5.81, "electron_affinity_eV": 0.99, "ionisation_energy_hse06_eV": 6.48, "electron_affinity_hse06_eV": 0.79, "gap_at_face_eV": 3.83, "filled_surface_states_above_valence_top_eV": 0.35, "empty_surface_states_below_conduction_bottom_eV": 0.63, "tensile_surface_stress_averaged_over_directions_N_per_m": 0.3, "outer_atoms_move_out_from_slab_middle_A": {"O": -0.17}}, "ground_state": {"method": "r²SCAN", "program": "dft", "energy_above_hull_meV_per_atom": 11, "magnetic_order": "none"}, "notes_on_the_results": {"notes": ["The cut breaks 12.7 Sr–O (2.45 to 2.87 Å) and 6.3 Hf–O (2.07 Å) bonds per nm², besides 12.7 Sr–O (3.12 to 3.19 Å) contacts, for the two new faces together."]}, "run_times": {"this_property": ["The learned potential PET-OMat, first guess at the structure, which DFT may not use (24 atoms): 13 s on 4 vCPUs (AMD EPYC).", "The learned potential PET-OMat, screening and relaxations of candidate slabs, 4 runs: from 80 s (at most 128 atoms, 1 face) to 4.9 min (at most 128 atoms, 12 faces) on 16 vCPUs, summing to 10 min.", "r²SCAN relaxation in a fixed cell (24 atoms, 9 k-points, cell with vacuum, 4 steps): 29 s on 4 vCPUs (Intel Xeon Platinum 8488C).", "r²SCAN single point, 2 runs (24 atoms): 15 s (48 k-points) and 23 s (16 k-points, cell with vacuum) on 4 vCPUs (AMD EPYC).", "r²SCAN relaxation in a fixed cell, 5 runs (cell with vacuum): from 14 s (48 atoms, 9 k-points, 2 steps) to 40 s (72 atoms, 6 k-points, 7 steps) on 16 vCPUs (AMD EPYC), summing to 2.1 min.", "r²SCAN single point, 7 runs (cell with vacuum): from 13 s (48 atoms, 6 k-points) to 34 s (48 atoms, 8 k-points) on 16 vCPUs, summing to 2.7 min.", "r²SCAN single point, 3 runs (24 atoms): from 14 s to 23 s (both of those: 40 k-points) on 4 vCPUs (AMD EPYC), summing to 52 s.", "r²SCAN single point with band energies, 3 runs (cell with vacuum): from 46 s (48 atoms, 16 k-points, bands at 28 k-points) to 81 s (72 atoms, 8 k-points, bands at 22 k-points) on 16 vCPUs (AMD EPYC), summing to 3.3 min.", "r²SCAN single point with band energies (24 atoms, 20 k-points, bands at 1 k-point): 17 s on 4 vCPUs (AMD EPYC).", "HSE06 single point with band energies (24 atoms, 20 k-points, bands at 3 k-points): 29 s on 16 vCPUs (AMD EPYC).", "HSE06 single point, 3 runs (cell with vacuum): from 25 s (24 atoms, 9 k-points) to 1.9 min (48 atoms, 6 k-points) on 16 vCPUs (AMD EPYC), summing to 3.6 min.", "Together these used 6.1 vCPU-hours.", "These runs were for 3 cuts of its faces together."]}}